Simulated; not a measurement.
{"layers_of": "EtCp", "formula": "C7H9", "series": "Only the coverage changes.", "abbreviations": {"EtCp": "ethylcyclopentadienyl, C7H9"}, "face": "CoSi₂(110)", "about": "Part of a network of reactions for the thermal atomic layer deposition of CoSi2 on itself. The slab was cut from the crystal at rev-vdW-DF2's lattice (a = 5.349 Å), and is 7.6 Å thick, with its lowest 60% of atoms held and Co and Si outermost. In rev-vdW-DF2 its surface energy is 16% above that of the lowest face that was tried, (111), at chemical potentials midway between those of the film's equilibria with its two neighbouring solids. In rev-vdW-DF2's tests of this slab with Cl, CO and an adatom, a finer k-mesh than the energies' moved an energy of adsorption by up to 0.03 eV (1.8%), a wider cell (where the site was the same) by 0.02 eV (1.3%), and more held layers by 0.03 eV (1.8%), where the percentages are of those energies' mean size.", "method": "Plane-wave PAW DFT in our DFT code. rev-vdW-DF2 made the structures and vibrations, from starts that learned potentials proposed, and r²SCAN+rVV10, optB88-vdW and RPBE are single points on those structures. optB88-vdW is close kin to rev-vdW-DF2, so their agreement shows little. RPBE has no dispersion, so it binds large fragments too weakly, to the slab and to each other. A star marks what is adsorbed. Energies are electronic, with no zero-point energy unless they say so. PET-MAD ran with D3 dispersion. The slab is Co30Si60, with its lowest 54 atoms held, in a cell of 1.21 nm² by 27.5 Å, with a dipole correction. Its k-mesh is 2×2 shifted for structures and 3×3 shifted for energies, which are extrapolated from a Gaussian smearing of 0.2 eV. Each energy had a search for lower electronic states. rev-vdW-DF2's also tested for a magnet, and the other methods have spin only where it found one. Each layer is the lowest that was found with every copy whole and touching the slab, and with no atom of the slab over about 1.8 Å from its site. It has to repeat with the cell, so an order that doesn't fit is missed. Copies may not come within bonding distance, of about 1.25 single bonds, except by metal, Si or B atoms, or as bare P. Nothing here tests a layer against breaking up, or against a compound of the film. The cell holds only a few copies, and some counts can't pack evenly in it. So where the binding jumps, and by how much, depends on the cell as well as on the ligand. ", "known_errors": ["Against 9 binding energies of H, O and small molecules on Ru, Rh and Ir, derived from measurements, the mean absolute error was 0.33 eV (29% of the mean size) in rev-vdW-DF2, 0.49 (43%) in r²SCAN+rVV10, 0.33 (29%) in optB88-vdW and 0.29 (25%) in RPBE. In rev-vdW-DF2, all of them were too strong. RPBE's error is mostly that of NH₃ and two alkanes, which it binds too weakly or not at all. In rev-vdW-DF2, 7 differences between them of over 0.2 eV (0.61 on average) were 25% off, and 100% had the right sign. So rev-vdW-DF2 missed our pass mark (0.2 eV and 25%, with differences under 50% off and 85% right in sign). Trends between faces are barely tested. No measured case had a halogen, a precursor or a large ligand, or was on Mo or a compound.", "Against the 7 densest layers seen in vacuum on Ru and Rh, the mean absolute error was 0.10 of a layer (17% of the mean size) in rev-vdW-DF2, 0.14 (23%) in r²SCAN+rVV10, 0.10 (17%) in optB88-vdW and 0.08 (14%) in RPBE. Ours end where one more molecule binds by under 30 kT, partly at assumed temperatures, and Cl's and Br's were 56% and 31% too dense in rev-vdW-DF2, though slow sticking may limit the measured ones. Against 2 measured falls of binding with coverage on Ru, the mean absolute error was 0.18 eV (41% of the mean size) in rev-vdW-DF2, 0.15 (34%) in r²SCAN+rVV10, 0.18 (40%) in optB88-vdW and 0.07 (16%) in RPBE. So rev-vdW-DF2 met our pass mark (20% in the layers, and 0.2 eV and 50% in the falls). No measured case was of a large ligand, or on Mo or a compound.", "For 42 random fragments and faces, a search twice as long from another seed differed by 0.010 eV a copy on average over 216 counts (4% of their mean change with coverage), and 0.24 at worst, where no atom of the slab had moved by over 0.8 Å. Where one had, it was 0.037 eV a copy on average over 69 counts (11% of their mean change with coverage), and 0.23 at worst.", "In 54 random cases with no spin in the narrower cells, VASP's r²SCAN+rVV10 gave the changes in a copy's mean energy with coverage within 0.011 eV of this program's on average (2.4% of their mean size), and 0.05 eV at worst."], "search": "At each count the learned potential PET-MAD began 64 to 112 relaxations, of ordered and random arrangements and of changes to the lowest. Another learned potential also ranked the lowest, with short anneals. DFT relaxed up to 5 of each count, and a lower one may exist.", "reaction": "7 CH4(g) → (EtCp)* + 9.5 H2(g)", "how_to_read": "A further copy's energy is the mean for those added since the row before. Structures have z from the clean slab's highest atom, and leave out H. Distances between copies leave out H.", "clean_face_in_rev-vdW-DF2": {"sides_Å": [[11.35, 0.0], [-3.78, 10.7]], "repeats_of_its_smallest_cell": 6, "work_function_eV": 5.09, "highest_atoms_Å": "Co 0.63 6.24 -1.92; Co 5.67 8.02 -1.92; Co 1.89 2.67 -1.93; Co 6.94 4.46 -1.93; Co -0.63 9.81 -1.93; Co 8.20 0.89 -1.92; Si 1.27 8.47 -1.87; Si 6.31 10.26 -1.87; Si 2.53 4.91 -1.87; Si 7.57 6.69 -1.87; Si 3.79 1.34 -1.87; Si 8.84 3.12 -1.87; Si -1.27 7.58 -1.87; Si 3.77 9.36 -1.87; Si -0.01 4.01 -1.87; Si 5.03 5.79 -1.87; Si 1.25 0.44 -1.87; Si 6.29 2.23 -1.87; Co -2.52 7.13 0.00; Co 2.52 8.92 0.00; Co -1.26 3.57 0.00; Co 3.78 5.35 0.00; Co 0.00 0.00 0.00; Co 5.04 1.78 0.00; Si -0.63 5.80 -0.04; Si 4.41 7.58 -0.04; Si 0.64 2.23 -0.03; Si 5.68 4.01 -0.04; Si -1.88 9.37 -0.03; Si 6.94 0.45 -0.04; Si 1.89 6.68 -0.04; Si 6.93 8.47 -0.04; Si 3.15 3.12 -0.03; Si 8.19 4.90 -0.03; Si 0.62 10.25 -0.03; Si 9.45 1.33 -0.04"}, "layers": [{"copies": 1, "per_nm²": 0.8, "each_further_copy_eV": {"rev-vdW-DF2": 6.04, "r²SCAN+rVV10": 6.74, "optB88-vdW": 6.07, "RPBE": 8.15, "range": "2.11 eV, 31% of their mean size (0.70 eV without RPBE)", "signs": "agree"}, "in_rev-vdW-DF2": {"copies_by_their_bonds": {"C to 1 Co; C to 1 Co and 1 Si (×2)": 1}, "bonds_to_the_slab_Å": {"C–Co": "2.29 to 2.35", "C–Si": "2.12"}, "mean_bader_charge_e": -0.58, "work_function_eV": 4.36, "largest_move_of_a_slab_atom_Å": 0.23, "structure_Å": "C 4.87 10.49 3.73; C 3.82 11.55 3.42; C 2.58 11.03 2.75; C 1.49 11.85 2.34; C 0.46 11.02 1.77; C 0.99 9.61 1.79; C 2.31 9.69 2.39"}}, {"copies": 2, "per_nm²": 1.6, "each_further_copy_eV": {"rev-vdW-DF2": 6.12, "r²SCAN+rVV10": 6.76, "optB88-vdW": 6.14, "RPBE": 8.35, "range": "2.23 eV, 33% of their mean size (0.64 eV without RPBE)", "signs": "agree"}, "mean_of_all_copies_eV": {"rev-vdW-DF2": 6.08, "r²SCAN+rVV10": 6.75, "optB88-vdW": 6.11, "RPBE": 8.25}, "in_rev-vdW-DF2": {"copies_by_their_bonds": {"C to 1 Co; C to 1 Co and 1 Si (×2)": 2}, "bonds_to_the_slab_Å": {"C–Co": "2.35 to 2.36", "C–Si": "2.12 to 2.14"}, "to_the_nearest_other_copy_Å": "4.04", "mean_bader_charge_e": -0.62, "work_function_eV": 3.96, "largest_move_of_a_slab_atom_Å": 0.22, "structure_Å": "C 4.76 10.20 3.90; C 3.84 11.34 3.45; C 2.57 10.90 2.79; C 1.52 11.76 2.41; C 0.46 10.99 1.79; C 0.95 9.56 1.78; C 2.26 9.58 2.39; C 0.97 4.85 3.91; C 0.06 5.99 3.45; C -1.21 5.55 2.79; C -2.27 6.41 2.41; C -3.32 5.64 1.79; C -2.84 4.21 1.78; C -1.52 4.23 2.39"}}, {"copies": 3, "per_nm²": 2.5, "each_further_copy_eV": {"rev-vdW-DF2": 6.15, "r²SCAN+rVV10": 6.84, "optB88-vdW": 6.09, "RPBE": 9.0, "range": "2.91 eV, 41% of their mean size (0.75 eV without RPBE)", "signs": "agree"}, "mean_of_all_copies_eV": {"rev-vdW-DF2": 6.1, "r²SCAN+rVV10": 6.78, "optB88-vdW": 6.1, "RPBE": 8.5}, "in_rev-vdW-DF2": {"copies_by_their_bonds": {"C to 1 Co; C to 1 Co and 1 Si; C to 1 Si": 1, "C to 1 Co; C to 1 Co and 1 Si (×2)": 1, "C to 1 Co; C to 1 Si (×4)": 1}, "bonds_to_the_slab_Å": {"C–Co": "2.07 to 2.35", "C–Si": "1.94 to 2.37"}, "to_the_nearest_other_copy_Å": "3.46 to 3.73", "mean_bader_charge_e": -1.26, "work_function_eV": 3.86, "largest_move_of_a_slab_atom_Å": 0.55, "structure_Å": "C 7.57 6.22 4.09; C 8.52 7.16 3.34; C 7.86 8.40 2.85; C 6.63 8.39 2.06; C 6.32 9.83 1.80; C 7.39 10.60 2.31; C 8.31 9.69 2.96; C 7.06 2.16 4.41; C 7.33 0.94 3.53; C 6.13 0.41 2.83; C 5.91 -0.93 2.47; C 4.67 -1.07 1.73; C 4.10 0.35 1.66; C 5.06 1.21 2.32; C -0.48 3.90 4.32; C -1.15 3.64 2.97; C -0.23 3.95 1.78; C 0.20 5.40 1.66; C 1.73 5.48 1.54; C 2.26 3.99 1.53; C 1.03 3.09 1.67"}}, {"copies": 4, "per_nm²": 3.3, "each_further_copy_eV": {"rev-vdW-DF2": 7.18, "r²SCAN+rVV10": 7.7, "optB88-vdW": 7.33, "RPBE": 10.0, "range": "2.82 eV, 35% of their mean size (0.52 eV without RPBE)", "signs": "agree"}, "mean_of_all_copies_eV": {"rev-vdW-DF2": 6.37, "r²SCAN+rVV10": 7.01, "optB88-vdW": 6.41, "RPBE": 8.87}, "in_rev-vdW-DF2": {"copies_by_their_bonds": {"C to 1 Co and 1 Si; C to 1 Si": 1, "C to 1 Co (×2); C to 1 Co and 1 Si (×2); C to 1 Si": 1, "C to 1 Co (×2); C to 1 Co and 1 Si (×2)": 1, "C to 1 Co; C to 1 Co and 1 Si; C to 1 Si (×3)": 1}, "bonds_to_the_slab_Å": {"C–Co": "2.03 to 2.36", "C–Si": "1.94 to 2.37"}, "to_the_nearest_other_copy_Å": "3.21 to 3.28", "mean_bader_charge_e": -1.21, "work_function_eV": 3.43, "largest_move_of_a_slab_atom_Å": 0.54, "structure_Å": "C 3.36 6.42 5.30; C 3.55 5.03 4.70; C 4.52 4.99 3.55; C 5.51 4.02 3.34; C 6.24 4.30 2.14; C 5.69 5.59 1.64; C 4.64 5.95 2.52; C 8.05 7.76 4.53; C 8.22 6.94 3.24; C 8.08 7.81 2.01; C 6.79 8.60 1.85; C 7.14 10.06 1.90; C 8.56 10.17 1.70; C 9.17 8.75 1.71; C 8.26 -0.31 4.46; C 7.61 0.65 3.46; C 6.39 0.12 2.79; C 6.20 -1.22 2.36; C 4.92 -1.35 1.71; C 4.31 0.06 1.72; C 5.30 0.90 2.36; C -0.57 4.01 4.44; C -1.33 3.81 3.12; C -0.48 4.17 1.91; C 0.09 5.56 1.75; C 1.61 5.47 1.58; C 1.96 3.93 1.50; C 0.59 3.21 1.52"}}, {"copies": 5, "per_nm²": 4.1, "each_further_copy_eV": {"rev-vdW-DF2": 8.05, "r²SCAN+rVV10": 9.17, "optB88-vdW": 7.45, "RPBE": 9.92, "range": "2.47 eV, 29% of their mean size (1.72 eV without RPBE)", "signs": "agree"}, "mean_of_all_copies_eV": {"rev-vdW-DF2": 6.71, "r²SCAN+rVV10": 7.44, "optB88-vdW": 6.62, "RPBE": 9.08}, "in_rev-vdW-DF2": {"copies_by_their_bonds": {"C to 1 Co and 1 Si; H to 1 Co": 4, "C to 1 Co; C to 1 Si": 1}, "bonds_to_the_slab_Å": {"C–Co": "2.25 to 2.30", "C–Si": "2.00 to 2.06", "H–Co": "1.71 to 1.74"}, "to_the_nearest_other_copy_Å": "3.21 to 3.43", "mean_bader_charge_e": -0.59, "work_function_eV": 3.71, "largest_move_of_a_slab_atom_Å": 0.2, "structure_Å": "C -2.26 6.16 5.61; C -3.41 5.22 5.27; C -3.35 4.62 3.89; C -4.21 3.54 3.45; C -3.84 3.15 2.20; C -2.73 4.02 1.72; C -2.48 4.92 2.88; C -3.21 9.86 5.47; C -4.39 8.92 5.24; C -4.44 8.30 3.88; C -5.41 7.31 3.47; C -5.11 6.86 2.22; C -3.94 7.61 1.71; C -3.56 8.49 2.84; C -0.99 2.66 5.65; C -2.10 1.69 5.26; C -1.99 1.10 3.89; C -2.85 0.02 3.44; C -2.48 -0.37 2.19; C -1.36 0.48 1.73; C -1.11 1.39 2.88; C 1.17 10.03 4.94; C 1.08 10.04 3.40; C 1.18 8.67 2.82; C 2.32 8.10 2.22; C 2.02 6.65 2.00; C 0.69 6.45 2.53; C 0.18 7.66 2.97; C 3.31 3.87 6.17; C 2.93 4.49 4.82; C 3.02 3.51 3.69; C 3.91 3.52 2.65; C 3.65 2.35 1.77; C 2.52 1.65 2.42; C 2.17 2.35 3.55"}}, {"copies": 6, "per_nm²": 4.9, "each_further_copy_eV": {"rev-vdW-DF2": 7.29, "r²SCAN+rVV10": 7.92, "optB88-vdW": 7.15, "RPBE": 10.37, "range": "3.22 eV, 39% of their mean size (0.77 eV without RPBE)", "signs": "agree"}, "mean_of_all_copies_eV": {"rev-vdW-DF2": 6.81, "r²SCAN+rVV10": 7.52, "optB88-vdW": 6.7, "RPBE": 9.3}, "in_rev-vdW-DF2": {"copies_by_their_bonds": {"C to 1 Co and 1 Si; H to 1 Co": 6}, "bonds_to_the_slab_Å": {"C–Co": "2.27 to 2.28", "C–Si": "2.00", "H–Co": "1.71 to 1.73"}, "to_the_nearest_other_copy_Å": "3.27", "mean_bader_charge_e": -0.62, "work_function_eV": 3.75, "largest_move_of_a_slab_atom_Å": 0.18, "structure_Å": "C -2.17 6.10 5.69; C -3.28 5.13 5.32; C -3.19 4.56 3.94; C -4.07 3.48 3.50; C -3.75 3.12 2.23; C -2.65 3.99 1.74; C -2.35 4.87 2.90; C -3.43 9.67 5.69; C -4.54 8.70 5.32; C -4.45 8.12 3.94; C -5.33 7.05 3.50; C -5.01 6.69 2.23; C -3.92 7.56 1.74; C -3.61 8.44 2.90; C -0.91 2.53 5.69; C -2.02 1.57 5.32; C -1.93 0.99 3.94; C -2.80 -0.08 3.50; C -2.49 -0.45 2.23; C -1.39 0.42 1.74; C -1.09 1.31 2.90; C 1.29 7.24 6.25; C 2.37 7.38 5.19; C 2.11 6.65 3.90; C 2.85 6.78 2.75; C 2.38 5.82 1.73; C 1.26 5.11 2.40; C 1.11 5.63 3.65; C 3.81 0.11 6.25; C 4.90 0.25 5.19; C 4.63 -0.48 3.90; C 5.37 -0.35 2.75; C 4.90 -1.31 1.73; C 3.78 -2.02 2.40; C 3.63 -1.50 3.65; C 2.55 3.68 6.25; C 3.63 3.81 5.19; C 3.37 3.08 3.90; C 4.11 3.22 2.75; C 3.64 2.26 1.73; C 2.52 1.54 2.40; C 2.37 2.06 3.65"}}], "denser_layers": "With 7 copies PET-MAD's relaxations left no such layer: two copies came within bonding distance (32 starts). DFT didn't try that count. So the last row is where the search ended, and a real layer may saturate before or after it.", "unevenness": "In rev-vdW-DF2 these counts lie above patches of a thinner and a denser layer: 5 (0.38 eV a cell). Either the copies gather into islands, or the cell or the search missed a lower arrangement.", "whether_the_methods_agree_on_further_copies": {"margin_eV": 0.05, "on_each_member's_sign": {"agree": 6, "disagree": 0}, "on_each_pair's_order": {"agree": 9, "disagree": 4, "too_close_to_tell": 2}}, "run_times": ["a search for a fragment's layers with the learned potential PET-MAD (218 atoms): 11,860 s on 16 vCPUs (Intel Xeon).", "anneals by molecular dynamics, and relaxations with a learned potential, and not DFT, 6 runs (106 to 186 atoms): 98 to 162 s each on one shared H100.", "relaxations with a learned potential, and not DFT, 6 runs (106 to 186 atoms): 1 to 4 s each on one shared H100.", "rev-vdW-DF2 relaxation of a slab in our DFT code, 26 runs (90 to 186 atoms): 25 to 823 s each on 16 vCPUs (AMD EPYC, Intel Xeon).", "rev-vdW-DF2 single point on a slab in our DFT code, with a search for lower electronic states, 8 runs (90 to 186 atoms): 54 to 1,136 s each on 16 vCPUs (AMD EPYC, Intel Xeon).", "r²SCAN+rVV10 single point on a slab in our DFT code, with a search for lower electronic states, 7 runs (90 to 186 atoms): 141 to 541 s each on 16 vCPUs (AMD EPYC, Intel Xeon).", "optB88-vdW single point on a slab in our DFT code, with a search for lower electronic states, 7 runs (90 to 186 atoms): 56 to 108 s each on 16 vCPUs (AMD EPYC, Intel Xeon).", "RPBE single point on a slab in our DFT code, with a search for lower electronic states, 7 runs (90 to 186 atoms): 37 to 95 s each on 16 vCPUs (AMD EPYC, Intel Xeon)."]}